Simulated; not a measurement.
{"title": "A matched pair for the selective deposition of Ru: Ru(cymene)(chd), with no inhibitor, on Ru(0001) and on AlN", "precursor": "Ru(cymene)(chd) [(1,3-cyclohexadiene)(p-cymene)ruthenium]", "co-reactant": "H₂ [hydrogen]", "series": ["Selective deposition: each precursor, with no inhibitor, on two surfaces. The first is bare Ru(0001), and the second is AlN(0001), with NH₂ on three in four of the top Al atoms and NH₃ on the rest", "Selective deposition: Ru(cymene)(chd) [(1,3-cyclohexadiene)(p-cymene)ruthenium], with no inhibitor, on two surfaces. The first is bare Ru(0001), and the second is each member in turn"], "method": "Plane-wave PAW DFT, on periodic slabs. Learned potentials quenched any glass and proposed the poses and paths, and r²SCAN+rVV10 refined the lowest, so it gives the structures, bond lengths and charges. The other functionals' energies are single points on those structures, with hybrids only where the slab has a gap. A lower pose or path may exist, and only a few sorts of first reaction were searched.", "known_errors": "Such calculations failed our test of whether they predict a measured selectivity. A kinetic rule, which we fixed beforehand, turned their energies into a call of growth on one surface, on the other, or with no selectivity. It was right for 22 of 50 published cases (44%), where always saying “no selectivity” is right for 25. Of the 25 selective cases it got 6 and had 3 backwards, and it called 9 of the other 25 selective. Where all the functionals agreed it was right for 19 of 38. On 24 further cases it got 11, as does that same guess. This tests the slabs, the energies and that rule together, and says nothing of any one energy's accuracy. The simpler comparisons of rates that are given here weren't tested themselves, and neither they nor the methods' agreement should be read as a forecast of whether or where a film grows. Each surface is one small, ideal patch, which is taken to stay as it is. A rate is that of the most reactive site that was found, however scarce, so a face with few such sites can seem as reactive as one with many. Steps, grain boundaries, dirt, later reactions, the precursor's decomposition in the gas and the growth of nuclei are left out, so a ratio of first steps' rates isn't a film's selectivity. This method's transition states missed our check against measurements: r²SCAN+rVV10 put 18 of 19, mostly of small molecules on silicon and metals, lower against the gas than experiments do, and was off by 0.38 eV on average (76% of their mean size, or 3.7 decades in a rate at 250 °C), and rev-vdW-DF2 by 0.30 eV (59%). A second check judged r²SCAN+rVV10's mean errors by pass marks that we fixed beforehand. Its measurements are mostly of small molecules, and its desorptions mostly of weakly bound ones, near 200 K. The 55 free-energy barriers to desorption from metals were 22% off, mostly too high, which passes, but is no better than guessing one value for all (rev-vdW-DF2 was 30% off, mostly too low, and misses). Without Au and Ag r²SCAN+rVV10's error is 32%, which would miss. The 31 on bare oxides and graphite were 18% off, which passes (rev-vdW-DF2 was 29% off, and misses). The 20 prefactors of desorption were 1.5 decades off, mostly too high, which only just passes, but is no better than guessing one value for all. The 16 free-energy barriers to a first reaction on metals were 26% off, mostly too low, which misses (rev-vdW-DF2 was 26% off, mostly too low, and misses). The 14 free-energy barriers to a layer's decomposition on metals were 51% off, mostly too high, which misses, and is no better than guessing one value for all (rev-vdW-DF2 was 50% off, and misses). The worst was four times too high, in a perfect layer that left its fragments no free site, and 3 more layers gave no value. The 10 chances that a precursor reacts at a collision were 4.2 decades off, too high in 8, which misses, and is no better than guessing one value for all (rev-vdW-DF2 was 4.0 decades off, too high in 8, and misses). About half of those references are our estimates from the dose that saturates a face, whereas the calculation is for its best site. The 12 chances that H₂ or CH₄ reacts at a collision with a metal were 1.6 decades off, too high in 12, which passes (rev-vdW-DF2 was 1.0 decades off, too high in 10, and passes). The 43 full layers' densities were 27% off, which misses. On metals the outcome was right for 42 of 43 molecules that react on heating, and 18 of 27 that leave whole, which misses. Another 5 of its slowest cases hadn't ended. No rate was checked for a precursor of Mo, Ru or Hf, on a native oxide, or for any precursor on a layer.", "definitions": "Energies are electronic ones, in eV, with no zero-point term. A binding energy, a top and a reaction energy count from the surface and the molecule apart, and are negative where they lie lower. A reaction's top is its highest saddle, or what stands in for one, and its products may lie higher still. Its barrier is that top above the whole molecule's bound state, as it's given. No barrier was searched between that state and the gas or a path's start, so the desorption barrier is taken as the binding's size. A reaction's values are those of the site where its path was followed, and its product may lie lower at another. A table of the fastest reaction's rates takes each method's own fastest at each temperature. A star marks what is bound to the surface, and ·H a molecule or ligand that has taken up a hydrogen.", "rates": {"about": "Rates are by transition-state theory, from each named method's energies on r²SCAN+rVV10's structures, with a value for each temperature. The spread is the range of the methods' logarithms. rev-vdW-DF2 and optB88-vdW are close kin, so their agreement shows little. Gases are ideal, with their translation, rigid rotation, symmetry number and spin. Calculated vibrations are r²SCAN+rVV10's harmonic ones, of the whole molecule and of the surface's light atoms that it engages. A small imaginary one counts as real, and any under 50 cm⁻¹ is raised to that. Estimated vibrations come from a rule of ours, which turns a gas's rigid motions into soft vibrations and is fitted to calculated ones, so their prefactors are only typical ones. On 919 calculated states, most of them outside that fit, it misses the free energy's thermal part by 12% on average (about 13-fold in a rate at 280 °C), and by far more with bulky ligands, so it's shifted to match a like calculated state where there is one. Where H₂ meets a precursor's fragment, the estimate for a top or an added product is instead the median of the like calculated ones, which misses those by 7% on average. Every site is taken to cover 0.2 nm², to match the calculated one, to ignore its neighbours and to trap each molecule that strikes it while it's empty. Desorption follows from that by detailed balance. “At once” marks a constant over kT/h, about 10¹³ s⁻¹, where this theory fails and no spread is given. A reaction's rate is how fast an unreacted site is converted for good, if that were its only reaction. A product can fall back until its by-product leaves, or until a further step uses it up, which is assumed to take a second. Only the time that a site spends unreacted is counted, so a rate can exceed that step's. An H atom that splits off an arriving molecule on a metal is assumed not to return. The rate includes the wait for a molecule, so it can't exceed the collisions, and methods that all reach that limit may still differ on the barrier. Tunnelling, other conformers and a weakly bound molecule's free gliding are left out, so the spread isn't the whole error. These are single steps on an ideal face, and not rates of growth.", "celsius": [150, 250, 350], "pressures_Pa": {"precursor": 10, "co-reactant": 100}}, "surfaces": {"Ru(0001)": {"is": "bare Ru(0001)", "work_function_eV": {"r²SCAN+rVV10": 5.15}}, "AlN": {"is": "AlN(0001), with NH₂ on three in four of the top Al atoms and NH₃ on the rest", "note": "The slab is undoped, so the field of the crystal's spontaneous polarisation isn't screened by carriers. Its lowest empty level lies at its back, which narrows its gap and can take an adsorbate's electron.", "slab's_band_edges_from_the_vacuum_eV": {"r²SCAN+rVV10": {"highest_filled": -5.23, "lowest_empty": -2.34}, "HSE06-D3(BJ)": {"highest_filled": -5.87, "lowest_empty": -2.4}}}}, "precursor_on_the_clean_surfaces": {"AlN": {"cell": "1.00 nm², 144 atoms before the gas, 1×1 k-points and 510 eV", "doubts": ["Some of these results are doubtful; see the notes after them."], "whole_molecule": {"held_by": "no bond or hydrogen bond, going by distances", "shortest_distances_Å": {"its H to the face's H": 2.1}, "bader_charge_of_the_bound_molecule_e": -0.02, "binding_energy_eV": {"r²SCAN+rVV10": -0.88, "rev-vdW-DF2": -0.78, "optB88-vdW": -1.13, "HSE06-D3(BJ)": -0.95, "ωB97M-V": -1.02, "spread": "0.35 eV (40%)"}, "vibrations": "calculated", "desorption": {"log10_prefactor_per_second_at_250_C": 17.9, "log10_rate_constant_per_second": {"r²SCAN+rVV10": [8.6, 10.4, 11.6], "rev-vdW-DF2": [9.8, 11.3, 12.4], "optB88-vdW": [5.6, 8.0, 9.5], "HSE06-D3(BJ)": [7.7, 9.7, 11.0], "ωB97M-V": [6.9, 9.0, 10.4], "spread": [4.2, 3.3, 2.9]}}}, "fastest_reaction_by_r²SCAN+rVV10_at_250_C": {"equation": "N–H* + Ru(cymene)(chd) → N–Ru(cymene)(chd·H)*", "doubts": ["Some of these results are doubtful; see the notes after them."], "sort": "addition of the face's N–H to its chd ligand and its Ru", "lengths_at_its_top_Å": {"N–H, parting": 1.5, "H–C, forming": 1.47, "Ru–N, forming": 2.25}, "bader_charge_of_the_gas's_atoms_at_its_end_e": 0.41, "vibrations": "calculated", "log10_prefactor_per_second_at_250_C": 11.9, "notes_on_the_results": {"doubts": ["By r²SCAN+rVV10 at 250 °C its product mostly falls back, so its rate rests on the assumed further step, and would be higher if that is quicker.", "A stretch of its way has no located saddle, and a higher one may lie there.", "A neighbouring proton served, and at the path's end its group hasn't got the reacting group's own in return.", "On its path the molecule comes near its periodic image, so the values include that contact.", "Its reaction energy is that of a lower form of the product, to which no way was calculated."]}}, "other_reactions": [{"equation": "N–H* + Ru(cymene)(chd) → N–Ru(chd)(cymene·H)*", "doubts": ["Some of these results are doubtful; see the notes after them."], "notes_on_the_results": {"doubts": ["At 250 °C its product mostly falls back.", "Its path passes through a reacted state 0.6 eV below its product in r²SCAN+rVV10, in which the new bonds aren't yet those of the equation. The reaction may stop there, and that earlier step has no rate of its own here.", "On its path the molecule comes near its periodic image, so the values include that contact."]}}, {"equation": "Ru(cymene)(chd) → Ru(cymene)* + chd", "doubts": ["Some of these results are doubtful; see the notes after them."], "r²SCAN+rVV10": {"reaction_energy_with_the_by_product_in_the_gas_eV": 2.02}, "notes_on_the_results": {"doubts": ["Its top is a constrained structure, and no saddle.", "On its path the molecule comes near its periodic image, so the values include that contact."]}}], "notes_on_the_results": {"doubts": ["The bound molecule comes within 2.9 Å of its periodic image, so its energy includes that contact."]}}}, "co_reactant_on_the_clean_surface": {"Ru(0001)": {"cell": "1.01 nm², 64 atoms before the gas, 3×3 k-points and 510 eV", "doubts": ["Some of these results are doubtful; see the notes after them."], "whole_molecule": {"held_by": "2 bonds between its H and the face's Ru", "shortest_distances_Å": {"its H to the face's Ru": 1.7}, "its_most_stretched_bond": "H–H, by 28%", "bader_charge_of_the_bound_molecule_e": -0.07, "binding_energy_eV": {"r²SCAN+rVV10": -0.68, "rev-vdW-DF2": -0.51, "optB88-vdW": -0.43, "spread": "0.25 eV (37%)"}, "vibrations": "calculated", "desorption": {"log10_prefactor_per_second_at_250_C": 14.7, "log10_rate_constant_per_second": {"r²SCAN+rVV10": [7.1, 8.5, 9.5], "rev-vdW-DF2": [9.1, 10.2, 10.9], "optB88-vdW": [10.1, 11.0, 11.6], "spread": [3.0, 2.5, 2.1]}}}, "fastest_reaction_by_r²SCAN+rVV10_at_250_C": {"equation": "H₂ → H* + H*", "doubts": ["Some of these results are doubtful; see the notes after them."], "sort": "scission of its H–H bond", "lengths_at_its_top_Å": {"H–H, parting": 1.17}, "bader_charge_of_the_gas's_atoms_at_its_end_e": -0.56, "barrier_eV": {"r²SCAN+rVV10": 0.02, "rev-vdW-DF2": 0.03, "optB88-vdW": 0.04, "spread": "0.02 eV"}, "top_eV": {"r²SCAN+rVV10": -0.66, "rev-vdW-DF2": -0.48, "optB88-vdW": -0.38, "spread": "0.28 eV (42%)"}, "reaction_energy_eV": {"r²SCAN+rVV10": -1.38, "rev-vdW-DF2": -1.17, "optB88-vdW": -1.04, "spread": "0.34 eV (25%)"}, "vibrations": "calculated", "notes_on_the_results": {"doubts": ["By r²SCAN+rVV10 at 250 °C its H could return within a second, so its rate holds only if that H is carried off."]}}, "log10_rate_of_the_fastest_reaction_per_site_per_second": {"r²SCAN+rVV10": [6.3, 6.2, 6.2], "rev-vdW-DF2": [6.3, 6.2, 6.2], "optB88-vdW": [6.3, 6.2, 6.2], "spread": [0.0, 0.0, 0.0]}, "notes_on_the_results": {"doubts": ["The bound molecule has a bond far longer than in the gas (H–H, by 28%), so it's only loosely called whole."]}}}, "co_reactant_on_what_the_precursor_leaves_at_250_C": {"AlN": {"the_fragment": "It's the product of N–H* + Ru(cymene)(chd) → N–Ru(cymene)(chd·H)*. The fragment is taken as given. By r²SCAN+rVV10 at 250 °C and 10 Pa it forms at 10^-14.7 s⁻¹ for each site, and falls back at 10^5.0 s⁻¹. That first reaction has doubts of its own. ·H₂ marks a ligand that has taken up two hydrogens. An atom that is called the face's may be the fragment's.", "cell": "1.00 nm², 183 atoms before the gas, 1×1 k-points and 510 eV", "doubts": ["Some of these results are doubtful; see the notes after them."], "whole_molecule": {"held_by": "no bond or hydrogen bond, going by distances", "shortest_distances_Å": {"its H to the face's H": 2.54}, "bader_charge_of_the_bound_molecule_e": 0.0, "binding_energy_eV": {"r²SCAN+rVV10": -0.08, "rev-vdW-DF2": -0.09, "optB88-vdW": -0.13, "HSE06-D3(BJ)": -0.1, "spread": "0.05 eV"}, "vibrations": "calculated", "desorption": {"log10_prefactor_per_second_at_250_C": 12.9, "log10_rate_constant_per_second": {"r²SCAN+rVV10": ["at once", 13.0, 12.9], "rev-vdW-DF2": [12.9, 12.9, 12.9], "optB88-vdW": [12.4, 12.5, 12.5], "HSE06-D3(BJ)": [12.8, 12.8, 12.8], "spread": [null, 0.5, 0.4]}}}, "fastest_reaction_by_r²SCAN+rVV10_at_250_C": {"equation": "Ru(cymene)(chd·H)* + H₂ → Ru(chd·H)(H₂)* + cymene, with the co-reactant's H–H bond parted", "doubts": ["Some of these results are doubtful; see the notes after them."], "sort": "displacement of the fragment's cymene", "lengths_at_its_top_Å": {"Ru–C, parting": 2.81, "Ru–H, forming": 6.04}, "barrier_eV": {"r²SCAN+rVV10": 0.08, "rev-vdW-DF2": 0.14, "optB88-vdW": 0.1, "HSE06-D3(BJ)": -0.07, "spread": "0.21 eV"}, "top_eV": {"r²SCAN+rVV10": -0.01, "rev-vdW-DF2": 0.05, "optB88-vdW": -0.03, "HSE06-D3(BJ)": -0.17, "spread": "0.22 eV"}, "reaction_energy_with_the_by_product_in_the_gas_eV": {"r²SCAN+rVV10": -0.49, "rev-vdW-DF2": -0.48, "optB88-vdW": -0.16, "HSE06-D3(BJ)": -0.49, "spread": "0.33 eV (67%)"}, "desorption_barrier_of_the_by_product_eV": {"r²SCAN+rVV10": 0.91, "rev-vdW-DF2": 0.85, "optB88-vdW": 1.2, "HSE06-D3(BJ)": 1.0, "spread": "0.35 eV (38%)"}, "vibrations": "calculated", "log10_prefactor_per_second_at_250_C": 13.4, "notes_on_the_results": {"doubts": ["On its path the molecule comes near its periodic image, so the values include that contact.", "A path with a saddle 0.17 eV lower was passed over, for its poorer product or its other stages."]}}, "log10_rate_of_the_fastest_reaction_per_site_per_second": {"r²SCAN+rVV10": [5.6, 5.7, 5.8], "rev-vdW-DF2": [5.0, 5.3, 5.4], "optB88-vdW": [5.8, 5.9, 5.9], "HSE06-D3(BJ)": [6.2, 6.2, 6.1], "spread": [1.2, 0.9, 0.7]}, "other_reactions": [{"equation": "Ru(cymene)(chd·H)* + H₂ → RuH(cymene)* + chd·H₂", "no_result": "DFT followed it, but its top, its product or its rate was unsound, so its values are left out. As calculated it wasn't clearly faster than those that are given, though it might be."}], "notes_on_the_results": {"doubts": ["D3's coefficients for Ru switch near these structures, by a step of about 0.15 eV for each such atom, so HSE06-D3(BJ)'s values are less sure."]}}}, "comparison": {"about": "These are calculated steps on ideal slabs, and no forecast of whether or where a film grows, even where the methods agree. A rule that we built on such steps called 22 of 50 published cases of selective deposition rightly (44%), where always saying “no selectivity” gets 25. What follows comes from the same states as the rates above. The precursor's uptake is how often an empty site gains it for at least a second. Where the bound molecule stays that long, every collision is assumed to count, less any that a calculated saddle before that state turns back. Otherwise it's the collisions times the chance of its likeliest reaction that leaves its central atom there. It has a range where a product can fall back or carry that atom off, or where the whole molecule, if it ignored its neighbours, would fill most sites but leaves within a second, as the further step that uses that state up takes a second or no time. Where r²SCAN+rVV10 has a by-product leave within that second, its calculated exit is the further step, and gives no range.", "log10_of_the_precursor's_uptake_on_Ru(0001)_over_that_on_AlN": {"r²SCAN+rVV10": ["21.8 to 24.7", "18.8 to 23.8", "16.7 to 23.1"], "rev-vdW-DF2": ["23.8 to 27.6", "20.4 to 25.8", "18.1 to 22.6"], "optB88-vdW": ["18.7 to 21.3", "16.3 to 21.0", "14.6 to 19.6"], "spread": [6.3, 4.8, 3.5]}, "at_250_C": "By r²SCAN+rVV10, on Ru(0001) the precursor binds by 3.4 eV and stays, and is assumed to be taken up at every collision, which is an upper limit, as any barrier on its way in is left out. On Ru(0001) its bound state already has a bond far longer than in the gas, and so is partly reacted. On AlN the precursor is taken up by reacting (N–H* + Ru(cymene)(chd) → N–Ru(cymene)(chd·H)*), at under 10^-10 s⁻¹. On AlN part of that reaction's way has no calculated top, so the rate may be too high. On AlN that reaction may have an easier way than the one that is given, so the rate may be too low. Its calculated uptake is at least tenfold faster on Ru(0001) by all 3 methods."}}